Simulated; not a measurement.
{"formula": "Hf2ON2", "space_group": "I4/mmm", "property": "point defect", "of": {"defect": "O on N's site"}, "method": {"name": "HSE06 supercell at one k-point, with the atoms held where r²SCAN left them after a search in PBEsol, and corrected for its size", "program": "VASP 6.6.1, with our DFT code for the band gap and the permittivities, and pydefect 0.10.1 for the correction", "known_error": "This sort of defect wasn't checked systematically, but donors' levels deeper than 0.1 eV were 0.3 eV from measured ones on average, and anion vacancies' 0.5 eV."}, "notes": ["Charges from +1 to −1 were calculated, in a supercell of 60 atoms whose images lie 10.9 Å apart. There, at one mean-value k-point, away from Γ, VASP relaxed seven defect structures with PBEsol, and then, with r²SCAN, the best at each charge that the defect held. A relaxation stops, often at its first step in the second functional, once it is predicted to gain under 4 meV more in the first or 8 meV in the second, and that gain is counted. One that runs out of steps may have up to 50 meV left. The size correction (after Kumagai and Oba) uses a static permittivity of 6.4 to 15.0 by axis.", "Only the nearest neighbours are listed, so longer bonds may be left out.", "The remaining notes are on the crystal's structure and ground state.", "The gap in r²SCAN is typically 20 to 30% too narrow, by our tests."], "caution": "Some of these results are doubtful; see the notes after them.", "values": {"host_band_gap_eV": 3.02, "stable_charges": [1, 0], "transition_levels": [{"charges": "+1/0", "above_valence_band_eV": 2.99, "below_conduction_band_eV": 0.04, "kind": "shallow donor"}]}, "structure": {"cell": {"a": 3.991, "c": 10.852}, "sites": [["Hf", "4e", 0, 0, 0.179], ["O", "2a", 0, 0, 0], ["N", "4d", 0, 0.5, 0.25]], "relaxed_in": "r²SCAN", "starting_structure": "a calculated one from the Open Quantum Materials Database"}, "ground_state": {"method": "r²SCAN", "program": "our DFT code", "energy_above_hull_meV_per_atom": 46, "magnetic_order": "none"}, "notes_on_the_results": {"notes": ["VASP then ran HSE06 on two of the defect's structures and on the perfect cell, with the atoms held. Those are the states that were stable in r²SCAN or might become so, and the hybrid hasn't tested any other charge. The valence-band top is the perfect cell's highest level, moved by r²SCAN's step from its k-point to the true top, and the gap of 3.0 eV is HSE06's by our DFT code. These values leave out spin–orbit coupling, which hardly changes the ground state's gap.", "As the Fermi level rises through the gap, the defect's charge goes from +1 to 0. (+1/0) is shallow: no deeper state of its electron was found, and a hydrogen-like model with a calculated band mass of 0.36 free-electron masses binds it by roughly 0.038 eV. No negative state was found to be stable in the gap.", "Counting from the valence-band top, the study from r²SCAN's energies, in the same gap, has (+1/0) shallow, about 0.038 eV from the conduction-band bottom by a hydrogen-like model.", "At a charge of +1, it has 4 Hf at 2.19 Å, where N had 4 Hf at 2.14 Å.", "In HSE06 some of the charge is in a band at a charge of 0, so that state is left out.", "At a charge of −1 the extra electrons spread widely from each of the search's usual starting structures that settled in PBEsol, whose conduction band lies too low. So three distorted starting structures were relaxed again at a k-point where that band lies 0.53 eV higher. None gave a settled structure with those electrons localised in the gap. A DX centre isn't ruled out.", "These further numbers aren't settled. A state at a charge of 0 isn't counted, since some of the charge is in a band. If it is counted, then by HSE06's own states, at +1 and 0, (+1/0) lies 0.35 eV inside the conduction band. The energy of so spread an electron depends on the cell. At its one k-point, the perfect crystal's lowest empty level lies 0.74 eV above the conduction-band bottom, and the electron gains up to 0.13 eV by exchange with itself.", "A shallow level's depth isn't the hybrid's own, since the model takes its mass and permittivity from the study in r²SCAN. HSE06 often makes so wide a gap too narrow, by a few tenths of an eV or, in the widest, by over 2 eV, so levels may lie further from one edge or both than is given, and one just inside the true gap may be missed.", "The remaining notes are on the crystal's structure and ground state.", "The crystal's relaxation began in space group C2/m with 5 atoms in the primitive cell, and ended within 0.03 Å of the higher symmetry of space group I4/mmm.", "The crystal lies 46 meV per atom above another structure of this formula, one from the Materials Project in space group P1."]}, "run_times": {"this_property": ["Our DFT code, r²SCAN single point, 2 runs (5 atoms): 4 s (128 k-points) and 6 s (512 k-points) on 4 vCPUs (AMD EPYC).", "Our DFT code, HSE06 single point with band energies (5 atoms, 128 k-points, bands at 5 k-points): 42 s on 16 vCPUs (AMD EPYC).", "Our DFT code, r²SCAN single point with band energies (5 atoms, 243 k-points, bands at 4 k-points): 5 s on 4 vCPUs (AMD EPYC).", "Our DFT code, r²SCAN DFPT Γ-point phonons, permittivity and Born charges with their ground state (5 atoms, 192 k-points, 768-point k-mesh for the field's response in a reduced basis, 2,160-point k-mesh for the sum of the electric susceptibility): 2.3 min on 16 vCPUs (AMD EPYC).", "pydefect, finite-size charge corrections, 8 runs: 2 to 3 s each on 4 vCPUs, summing to 18 s.", "Its runs, timed or not, include those on the perfect crystal, and the semilocal search for the defect's structures."]}}